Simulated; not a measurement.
{"material": "amorphous Ta₂O₅", "defect": "Na in place of Ta", "method": "These results are calculated by density functional theory, in the hybrid HSE06 unless a key names another functional. The film is modelled by 6 periodic cells, with no surface, which were chosen from 8 for a low energy and a wide gap. First the learned potential PET-MAD-S 1.6 quenched them from the melt at about 70 K/ps, with springs to keep hot anions from pairing. r²SCAN then aged each by keeping whichever of over 100 local disturbances lowered it, and r²SCAN+rVV10 relaxed it to zero stress. Plain r²SCAN then relaxed its atoms once more. Each site is a random Ta atom of a cell. The film only relaxes about the defect, and isn't melted or annealed with it, so an impurity that was there during growth may be bonded otherwise. Our plane-wave PAW DFT code relaxed each charge at fixed volume and spin, first in r²SCAN (500 eV) from distorted starts and from the neighbouring charges' structures, and then in HSE06 (450 eV) from the best of those, at Γ. Spin–orbit coupling and zero-point motion are left out. Charged cells have Kumagai and Oba's correction, and vertical levels that of Gake et al., both in our own code, with the film's dielectric constants from perturbation theory in r²SCAN, at Γ in one to three of its cells.", "known_error": "In our tests, mostly on vacancies, H and main-group guests in oxides and nitrides, a site's thermodynamic level in HSE06 moved by 0.05 eV in VASP at the same structures (root mean square), by 0.2 in a cell four times as large, and by 0.2 with 60% more starts, which moved a mean of six sites by 0.1. Most hardly moved, and a few by 1 eV or more. Those starts moved HSE06's vertical levels by 0.4 eV, and formation energies in both HSE06 and r²SCAN by 0.2, apart from two sites in Si₃N₄. Where we compared them, HSE06's gaps of such cells lay from about 1.5 eV under measured ones (SiO₂ and AlN) to about 1 over (Nb₂O₅), so whether a level near an edge is in a real film's gap isn't settled.", "check_against_measurements": "In HSE06, eleven vertical levels in amorphous oxides were 0.9 eV from measured absorption, photoemission and detrapping energies (root mean square), which misses our bar of 0.6, though an absorption also has the attraction that these leave out. The error in a change was 1.2 eV, against 2.1 for predicting none. HSE06's thermodynamic levels in two silicate glasses failed against redox potentials in melts: under 80% of pairs were in order, and changes were worse than predicting none. A melt compensates each charge and these cells don't, and the errors follow the defect's charge, by about 1 eV for each unit.", "definitions": "A level is the Fermi level at which two relaxed charges are equal in energy, whatever barrier lies between them. A vertical level keeps the atoms of its first charge, and has no attraction between electron and hole. Each method's edges are its own highest filled and lowest empty levels of the same cell with nothing added. They can be tail states, and they and the film's own traps can lie on the miscoordinated atoms that a fast quench leaves. U is the level at which a charge gains an electron less that at which it loses one. It is given only at sites where every carrier is on or beside the defect, and the spin on the Na changes in both steps with no bond between anions made or broken, so its mean needn't be the difference of the mean levels. A carrier counts as spread if under about half of it lies in a sphere of 15 atoms' volume. So small a cell can't hold a shallow, hydrogen-like state. A state with no unpaired electron is spin-restricted. Each method has its own state of each charge, which is the lowest that it found, except that one with a spread carrier has to be 0.7 eV lower to count, and one with a carrier trapped elsewhere 0.5 eV. Charges that weren't tried can be lower, as the film itself can trap further carriers. A bond is any contact within 0.45 Å of the covalent radii's sum that no third atom bridges at over 80°. Formation energies have the Fermi level at the method's own valence edge, and exchange atoms with bcc Na and bcc Ta. They leave out what the glass itself gained, where undoing the defect shows a gain. If the Na held all the change, its formal valence would be the charge plus 5. An atom's spin or share is that in its Voronoi cell.", "charges_tried": ["−2", "−3", "−4"], "site": "4 of 6", "place_angstrom": [4.24, 5.78, 9.75], "bonds_of_the_Ta_that_was_there_in_r2scan": "O at 1.81, O at 1.81, O at 1.85, O at 1.93 Å", "the_host_cells_atoms_by_number_of_bonds_in_r2scan": {"O": {"2": 60, "3": 15}, "Ta": {"4": 1, "5": 14, "6": 14, "7": 1}}, "structure_before_relaxing_made_from_the_r2scan_host": {"lattice_angstrom": [[11.385, -0.149, 0.019], [-0.15, 11.592, -0.033], [0.018, -0.032, 11.585]], "positions_angstrom": {"O1": [10.08, 2.67, 7.03], "O2": [6.6, 0.81, 3.03], "O3": [1.36, 6.99, 7.25], "O4": [3.78, 0.42, 7.86], "O5": [0.48, 7.33, 9.8], "O6": [8.26, 4.22, 11.68], "O7": [0.49, 2.14, 9.58], "O8": [6.89, 9.37, 9.47], "O9": [7.6, 3.61, 7.08], "O10": [2.51, 10.36, 0.51], "O11": [4.69, 9.65, 7.81], "O12": [7.02, 8.35, 1.96], "O13": [11.04, 9.82, 5.12], "O14": [7.84, -1.3, 3.63], "O15": [6.18, 9.3, 5.57], "O16": [6.3, 3.47, 1.63], "O17": [4.39, 12.11, 4.33], "O18": [3.3, 6.65, 11.03], "O19": [7.62, 5.57, 5.23], "O20": [2.9, 8.93, 9.8], "O21": [3.16, 3.26, 3.51], "O22": [10.96, 4.2, 2.57], "O23": [5.86, 11.61, 6.14], "O24": [5.0, 9.76, 3.15], "O25": [5.49, 5.91, 6.39], "O26": [0.71, 3.21, 4.6], "O27": [2.99, 5.38, 8.45], "O28": [10.39, 6.23, 0.28], "O29": [1.05, 8.03, 0.74], "O30": [7.23, 1.32, 10.94], "O31": [9.91, 0.61, 10.91], "O32": [1.83, 5.92, 3.08], "O33": [3.13, 7.97, 2.15], "O34": [2.7, 1.44, 5.53], "O35": [10.83, 11.57, 8.2], "O36": [8.93, 3.02, 9.53], "O37": [5.44, 6.15, 1.56], "O38": [9.92, 4.56, 5.12], "O39": [10.57, 9.06, 7.38], "O40": [4.81, 8.71, 12.05], "O41": [4.74, -0.13, -0.85], "O42": [8.76, 2.34, 4.22], "O43": [1.4, 4.73, 10.34], "O44": [5.26, 4.44, 10.68], "O45": [5.44, 7.28, 4.06], "O46": [7.19, 8.03, 7.38], "O47": [10.53, 6.99, 5.65], "O48": [8.61, 5.39, 2.57], "O49": [8.7, 2.24, 1.59], "O50": [7.46, 10.57, 0.38], "O51": [10.63, 3.26, 0.09], "O52": [1.69, 3.47, 1.33], "O53": [5.51, 6.9, 9.08], "O54": [4.97, 2.94, 6.67], "O55": [10.93, 4.89, 8.23], "O56": [8.29, 5.77, 8.56], "O57": [1.56, 8.15, 4.63], "O58": [6.59, 11.63, 8.61], "O59": [1.82, 9.71, 7.11], "O60": [1.99, 11.42, 9.68], "O61": [3.05, 2.33, 10.8], "O62": [9.18, 7.98, 10.01], "O63": [1.12, 0.97, 0.16], "O64": [9.67, 8.7, 1.1], "O65": [7.14, 6.5, 11.04], "O66": [0.72, 9.73, 2.76], "O67": [3.63, 1.03, 1.75], "O68": [6.24, 3.42, 4.28], "O69": [1.26, 0.86, 3.19], "O70": [10.63, 0.6, 5.22], "O71": [8.32, 10.63, 6.8], "O72": [10.82, 6.96, 3.08], "O73": [11.19, 9.85, 10.6], "O74": [8.25, 7.74, 4.51], "O75": [9.77, 11.05, 2.4], "Ta76": [10.14, 10.75, 6.67], "Ta77": [4.39, 1.2, 6.33], "Ta78": [9.17, 4.08, 8.09], "Ta79": [6.02, 10.81, 4.24], "Ta80": [3.07, 0.58, 0.01], "Ta81": [1.41, 4.15, 3.03], "Ta82": [7.3, 2.46, 2.95], "Ta83": [11.18, 10.98, 3.55], "Ta84": [1.27, 3.03, 11.06], "Ta85": [6.26, 4.25, 5.96], "Ta86": [8.92, 2.14, 11.29], "Ta87": [6.42, 4.98, 0.48], "Ta88": [9.8, 4.78, 1.17], "Ta89": [3.02, 1.44, 3.56], "Ta90": [6.43, 11.18, 10.41], "Ta91": [1.08, 5.91, 8.8], "Ta92": [5.16, 7.96, 2.25], "Ta93": [10.33, 2.7, 5.2], "Ta94": [8.29, 9.75, 1.81], "Ta95": [1.19, 7.81, 2.8], "Ta96": [0.49, 8.29, 6.22], "Ta97": [10.72, 8.1, 11.14], "Ta98": [2.96, 10.22, 8.42], "Ta99": [6.54, 9.98, 7.49], "Ta100": [7.51, 7.32, 9.38], "Ta101": [2.94, 8.55, 11.71], "Ta102": [0.22, 0.26, 10.04], "Ta103": [6.63, 7.31, 5.51], "Ta104": [9.4, 6.22, 4.26], "Na105": [4.24, 5.78, 9.75]}}, "gap_in_hse06_ev": 5.05, "gap_in_r2scan_ev": 3.94, "levels": [{"charges": "−2/−3", "above_valence_edge_in_hse06_ev": 2.55, "below_conduction_edge_in_hse06_ev": 2.5, "above_valence_edge_in_r2scan_ev": 1.58, "notes_on_hse06": ["Here the spin changes on the atoms beside the Na, and hardly on the Na itself."]}, {"charges": "−3/−4", "above_valence_edge_in_hse06_ev": 2.17, "below_conduction_edge_in_hse06_ev": 2.88, "above_valence_edge_in_r2scan_ev": 1.37, "notes_on_hse06": ["Here the spin changes on the atoms beside the Na, and hardly on the Na itself."]}, {"charges": "−2/−4", "above_valence_edge_in_hse06_ev": 2.36, "below_conduction_edge_in_hse06_ev": 2.69, "above_valence_edge_in_r2scan_ev": 1.48}], "vertical_levels": [{"from_charge": "−3", "to_charge": "−4", "above_valence_edge_in_hse06_ev": 4.25, "below_conduction_edge_in_hse06_ev": 0.8}], "states_in_hse06": [{"charge": "−2", "unpaired_electrons": 0, "carriers": "on or beside the defect", "lowest_of_the_charges_tried_at_fermi_levels": "below 2.36 eV", "formation_energy_in_r2scan_ev": 11.49, "correction_included_in_hse06_ev": 0.59, "bonds_of_the_added_Na": "O at 2.13, O at 2.19, O at 2.42, O at 2.42 Å", "new_bonds_between_anions": ["O53–O65 at 1.47 Å"], "other_minima": [{"uncorrected_energy_over_this_in_hse06_ev": 0.64, "unpaired_electrons": 2}], "unpaired_electrons_tried_in_either_method": [0, 2], "starts": {"HSE06": 3, "r²SCAN": 31}, "largest_force_ev_per_angstrom": 0.032, "relaxed_positions_of_atoms_that_moved_over_0.15_angstrom": {"O1": [10.36, 2.74, 7.04], "O2": [5.72, 1.04, 3.33], "O3": [1.46, 7.19, 7.47], "O4": [3.66, 0.64, 7.95], "O5": [0.33, 7.52, 9.79], "O6": [8.25, 4.13, 11.9], "O7": [0.36, 2.15, 9.69], "O8": [6.89, 9.7, 9.22], "O9": [8.05, 3.75, 6.99], "O10": [2.54, 10.21, 0.33], "O11": [4.6, 9.82, 7.59], "O12": [7.03, 8.45, 1.76], "O14": [7.49, -0.86, 3.27], "O15": [6.11, 9.32, 5.42], "O16": [6.31, 3.55, 2.0], "O17": [3.75, 11.15, 4.32], "O18": [2.77, 6.72, 10.44], "O20": [2.96, 9.09, 9.63], "O22": [11.1, 4.35, 2.56], "O23": [5.92, 11.69, 5.94], "O24": [4.96, 9.58, 2.83], "O25": [5.65, 6.0, 6.42], "O26": [0.63, 3.1, 4.52], "O27": [2.71, 4.94, 8.21], "O30": [7.24, 1.45, 10.57], "O33": [3.14, 7.85, 1.94], "O34": [3.96, 1.75, 5.49], "O36": [9.1, 3.18, 9.64], "O37": [5.35, 6.06, 1.42], "O40": [4.76, 8.41, 11.74], "O43": [1.21, 4.69, 10.58], "O44": [5.37, 3.94, 10.93], "O45": [5.56, 7.22, 3.86], "O49": [8.19, 1.78, 1.54], "O50": [7.38, 10.7, 0.19], "O51": [10.52, 3.12, 0.36], "O52": [1.69, 3.34, 1.41], "O53": [6.0, 6.65, 9.67], "O54": [5.48, 3.18, 7.35], "O55": [11.18, 4.99, 8.44], "O56": [8.56, 5.89, 8.37], "O58": [6.19, 11.88, 8.33], "O59": [1.68, 9.89, 7.03], "O62": [9.04, 8.09, 10.09], "O64": [9.6, 8.85, 1.11], "O65": [7.0, 6.27, 10.67], "O68": [6.35, 3.31, 4.62], "O69": [1.53, 0.76, 3.57], "O75": [9.82, 11.0, 2.56], "Ta77": [4.98, 1.39, 6.95], "Ta78": [9.59, 4.12, 8.18], "Ta79": [5.64, 10.72, 4.1], "Ta80": [2.96, 0.43, 0.01], "Ta81": [1.56, 4.07, 3.09], "Ta82": [7.11, 2.28, 3.08], "Ta85": [6.55, 4.33, 6.13], "Ta87": [6.35, 4.78, 0.5], "Ta89": [3.36, 1.22, 3.61], "Ta90": [6.38, 11.36, 10.23], "Ta91": [1.54, 5.93, 9.06], "Ta92": [5.2, 7.89, 1.94], "Ta94": [8.22, 9.92, 1.67], "Ta98": [2.88, 10.37, 8.31], "Ta99": [6.45, 10.12, 7.31], "Ta100": [7.72, 7.36, 9.05], "Ta101": [2.87, 8.29, 11.45], "Ta103": [6.64, 7.34, 5.33], "Na105": [4.67, 4.74, 9.01]}}, {"charge": "−3", "unpaired_electrons": 1, "carriers": "on or beside the defect", "formation_energy_in_r2scan_ev": 13.07, "correction_included_in_hse06_ev": 1.04, "bonds_of_the_added_Na": "O at 2.15, O at 2.25, O at 2.36, O at 2.50 Å", "atoms_with_most_spin": [{"atom": "O53", "spin": 0.86, "from_the_added_atom_angstrom": 2.4, "bonds": "Ta at 1.94, Na at 2.36 Å"}, {"atom": "O65", "spin": 0.14, "from_the_added_atom_angstrom": 3.3, "bonds": "Ta at 1.91, Ta at 1.98 Å"}], "other_minima": [{"uncorrected_energy_over_this_in_hse06_ev": 0.08, "unpaired_electrons": 1}, {"uncorrected_energy_over_this_in_hse06_ev": 2.32, "unpaired_electrons": 1, "carriers": "some trapped elsewhere in the film"}], "unpaired_electrons_tried_in_either_method": [1], "starts": {"HSE06": 4, "r²SCAN": 14}, "largest_force_ev_per_angstrom": 0.026, "relaxed_positions_of_atoms_that_moved_over_0.15_angstrom": {"O1": [10.69, 2.82, 7.06], "O2": [5.7, 1.06, 3.36], "O3": [1.46, 7.15, 7.46], "O4": [3.71, 0.67, 7.97], "O5": [0.42, 7.58, 9.78], "O6": [8.26, 4.05, 11.88], "O7": [0.38, 2.16, 9.71], "O8": [6.92, 9.77, 9.26], "O9": [8.4, 3.44, 6.63], "O10": [2.55, 10.22, 0.36], "O11": [4.64, 9.84, 7.63], "O12": [7.03, 8.47, 1.78], "O14": [7.48, -0.84, 3.29], "O16": [6.36, 3.59, 1.95], "O17": [3.77, 11.17, 4.38], "O18": [2.79, 6.71, 10.45], "O19": [7.85, 5.69, 5.26], "O20": [2.98, 9.11, 9.65], "O21": [3.11, 3.15, 3.66], "O22": [11.14, 4.46, 2.45], "O23": [5.96, 11.67, 5.97], "O24": [4.95, 9.56, 2.91], "O25": [5.75, 5.9, 6.39], "O26": [0.48, 3.03, 4.38], "O27": [2.66, 4.89, 8.24], "O28": [10.24, 6.28, 0.18], "O30": [7.23, 1.48, 10.59], "O33": [3.15, 7.84, 1.95], "O34": [4.09, 1.8, 5.53], "O36": [9.12, 3.04, 9.58], "O37": [5.38, 6.06, 1.42], "O38": [10.06, 4.6, 4.9], "O40": [4.75, 8.42, 11.78], "O43": [1.19, 4.71, 10.63], "O44": [5.35, 4.03, 10.84], "O45": [5.6, 7.19, 3.89], "O48": [8.73, 5.54, 2.58], "O49": [8.18, 1.71, 1.54], "O50": [7.34, 10.74, 0.23], "O51": [10.53, 3.1, 0.36], "O52": [1.72, 3.32, 1.45], "O53": [5.7, 7.03, 9.15], "O54": [5.73, 3.16, 7.4], "O55": [11.08, 5.08, 8.55], "O56": [8.27, 5.53, 8.22], "O58": [6.22, 11.91, 8.34], "O59": [1.76, 9.89, 7.05], "O64": [9.56, 8.88, 1.01], "O65": [7.17, 6.19, 10.73], "O66": [0.87, 9.75, 2.81], "O68": [6.36, 3.39, 4.6], "O69": [1.58, 0.76, 3.64], "O72": [10.92, 7.09, 3.07], "O75": [9.82, 10.98, 2.57], "Ta77": [5.08, 1.4, 6.99], "Ta78": [9.65, 4.02, 8.15], "Ta79": [5.65, 10.72, 4.15], "Ta80": [2.96, 0.44, 0.05], "Ta81": [1.52, 4.08, 3.11], "Ta82": [7.09, 2.32, 3.03], "Ta83": [11.33, 10.97, 3.63], "Ta85": [6.76, 4.28, 6.13], "Ta87": [6.39, 4.86, 0.38], "Ta89": [3.41, 1.25, 3.67], "Ta90": [6.37, 11.38, 10.25], "Ta91": [1.53, 5.93, 9.1], "Ta92": [5.21, 7.88, 1.97], "Ta94": [8.22, 9.95, 1.68], "Ta96": [0.62, 8.28, 6.31], "Ta98": [2.93, 10.4, 8.34], "Ta99": [6.5, 10.08, 7.37], "Ta100": [7.63, 7.07, 9.1], "Ta101": [2.86, 8.29, 11.46], "Ta103": [6.68, 7.32, 5.37], "Ta104": [9.55, 6.35, 4.24], "Na105": [4.71, 4.9, 8.87]}}, {"charge": "−4", "unpaired_electrons": 0, "lowest_of_the_charges_tried_at_fermi_levels": "above 2.36 eV", "formation_energy_in_r2scan_ev": 14.44, "correction_included_in_hse06_ev": 1.64, "bonds_of_the_added_Na": "O at 2.16, O at 2.24, O at 2.28, O at 2.60 Å", "unpaired_electrons_tried_in_either_method": [0], "starts": {"HSE06": 2, "r²SCAN": 11}, "largest_force_ev_per_angstrom": 0.02, "relaxed_positions_of_atoms_that_moved_over_0.15_angstrom": {"O1": [10.75, 2.84, 7.1], "O2": [5.69, 1.09, 3.39], "O3": [1.43, 7.14, 7.49], "O4": [3.72, 0.67, 7.97], "O5": [0.33, 7.56, 9.8], "O6": [8.29, 3.97, 11.95], "O7": [0.36, 2.14, 9.73], "O8": [6.86, 9.76, 9.24], "O9": [8.48, 3.33, 6.55], "O10": [2.56, 10.2, 0.36], "O11": [4.64, 9.84, 7.61], "O12": [7.07, 8.49, 1.78], "O14": [7.5, -0.79, 3.28], "O15": [6.12, 9.31, 5.4], "O16": [6.39, 3.62, 2.03], "O17": [3.77, 11.16, 4.37], "O18": [2.74, 6.69, 10.43], "O19": [7.91, 5.71, 5.31], "O20": [2.96, 9.09, 9.66], "O21": [3.16, 3.16, 3.64], "O22": [11.19, 4.5, 2.41], "O23": [5.97, 11.68, 5.96], "O24": [4.98, 9.63, 2.81], "O25": [5.73, 5.9, 6.29], "O26": [0.51, 3.06, 4.4], "O27": [2.5, 4.82, 8.28], "O28": [10.18, 6.32, 0.18], "O30": [7.22, 1.45, 10.6], "O32": [1.94, 5.88, 3.19], "O33": [3.21, 7.83, 2.01], "O34": [4.08, 1.8, 5.53], "O36": [9.11, 2.98, 9.6], "O37": [5.43, 6.08, 1.41], "O38": [10.11, 4.6, 4.88], "O40": [4.75, 8.38, 11.76], "O42": [8.78, 2.31, 4.05], "O43": [1.1, 4.71, 10.68], "O44": [5.38, 4.01, 10.89], "O45": [5.61, 7.24, 3.86], "O46": [7.18, 8.12, 7.24], "O48": [8.76, 5.51, 2.58], "O49": [8.14, 1.65, 1.57], "O50": [7.31, 10.73, 0.22], "O51": [10.53, 3.05, 0.39], "O52": [1.71, 3.27, 1.47], "O54": [5.75, 3.15, 7.43], "O55": [10.92, 5.12, 8.59], "O56": [7.97, 5.27, 8.09], "O58": [6.23, 11.92, 8.33], "O59": [1.77, 9.89, 7.06], "O61": [2.93, 2.23, 10.85], "O62": [8.9, 7.94, 9.78], "O63": [1.04, 0.83, 0.25], "O64": [9.56, 8.93, 0.93], "O65": [7.34, 6.06, 10.81], "O66": [0.91, 9.75, 2.82], "O68": [6.46, 3.38, 4.71], "O69": [1.59, 0.77, 3.65], "O72": [10.94, 7.1, 3.08], "O73": [10.99, 9.88, 10.48], "O74": [8.33, 7.84, 4.4], "O75": [9.85, 10.96, 2.57], "Ta77": [5.09, 1.39, 7.0], "Ta78": [9.59, 3.95, 8.16], "Ta79": [5.65, 10.73, 4.12], "Ta80": [2.95, 0.43, 0.05], "Ta81": [1.54, 4.07, 3.12], "Ta82": [7.11, 2.33, 3.09], "Ta83": [11.35, 10.95, 3.62], "Ta84": [1.21, 2.96, 11.2], "Ta85": [6.82, 4.31, 6.24], "Ta86": [8.87, 2.07, 11.43], "Ta87": [6.43, 4.85, 0.41], "Ta89": [3.43, 1.25, 3.67], "Ta90": [6.35, 11.36, 10.22], "Ta91": [1.43, 5.93, 9.14], "Ta92": [5.23, 7.89, 1.97], "Ta94": [8.22, 9.97, 1.66], "Ta95": [1.36, 7.78, 2.79], "Ta96": [0.63, 8.29, 6.32], "Ta97": [10.4, 8.07, 10.87], "Ta98": [2.94, 10.38, 8.36], "Ta99": [6.51, 10.06, 7.34], "Ta100": [7.36, 6.86, 9.07], "Ta101": [2.85, 8.27, 11.48], "Ta103": [6.71, 7.34, 5.35], "Ta104": [9.58, 6.35, 4.25], "Na105": [4.55, 4.86, 8.98]}}]}